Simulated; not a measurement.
{"formula": "MgO", "space_group": "Fm-3m", "property": "vacancy", "of": {"defect": "O vacancy", "charge": 0}, "method": {"name": "r²SCAN supercell, relaxed in a fixed cell", "program": "dft", "known_error": "In 25 pure metals the vacancy's energy was 0.3 eV from the measured one on average and up to 1.1 eV off, and O's in twelve oxides 0.8 eV and up to 1.9; no alloy or metallic compound was checked, and of magnetic compounds only two oxides, whose O vacancies were 0.3 and 0.9 eV too high."}, "notes": ["It is in a supercell of 96 atoms that repeats every 10.3 Å.", "In the compound the chemical potential of O is at most its element's, and wherever it is lower, the vacancy costs less by as much.", "Only the neutral defect was calculated, though in a crystal with a gap a charged one may cost less.", "The remaining notes are on the crystal's structure and ground state.", "The gap in r²SCAN is typically 20 to 30% too narrow, by our tests."], "caution": "The crystal's structure or ground state is in some doubt; see the notes after the results.", "structure": {"cell": {"a": 4.204}, "sites": [["Mg", "4a", 0, 0, 0], ["O", "4b", 0.5, 0.5, 0.5]], "relaxed_in": "r²SCAN", "starting_structure": "a measured one from the Crystallography Open Database"}, "values": {"formation_energy_with_its_atom_put_in_its_element_eV": 7.4, "the_same_with_no_atom_moved_eV": 7.41, "element_as": "O₂ molecules", "change_of_net_moment_muB": 0.0}, "ground_state": {"method": "r²SCAN", "program": "dft", "energy_above_hull_meV_per_atom": 0, "magnetic_order": "none"}, "notes_on_the_results": {"notes": ["Relaxing moves the nearest atoms: 6 Mg by 0.01 Å outwards on average.", "The crystal's gap in r²SCAN is 5.68 eV, and the vacancy leaves 2.0 electrons in it, about 2.8 eV above the valence band.", "A learned potential (PET-OMat) gave DFT its first guess, and found no other low minimum by pushing the atoms around this vacancy.", "The remaining notes are on the crystal's structure and ground state.", "Learned potentials relaxed some other structures of this formula and put them higher, and DFT didn't calculate them, so one may still be lower."]}, "run_times": {"this_property": ["The learned potential PET-OMat, relaxations of a supercell with a vacancy (95 atoms, 1 defect position): 38 s on 16 vCPUs (AMD EPYC).", "r²SCAN relaxation in a fixed cell, 2 runs (8 k-points, 3 steps): 96 s (96 atoms) and 3.0 min (95 atoms) on 16 vCPUs (Intel Xeon).", "r²SCAN single point, 4 runs (95 atoms): from 18 s (8 k-points) to 2.6 min (8 k-points, spin-polarised) on 16 vCPUs (Intel Xeon), summing to 5.5 min.", "r²SCAN single point, 2 runs (2 atoms): 2 s (384 k-points) and 5 s (1,296 k-points) on 4 vCPUs (Intel Xeon).", "Together these used 2.9 vCPU-hours.", "Its runs, timed or not, include those on the perfect crystal, but not any shared ones behind its element's energy."]}}